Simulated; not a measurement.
{"formula": "Ga2Se3", "space_group": "Cc", "property": "a calculation that gave no result", "of": {"calculation": "a search for hops in a learned potential", "settings": {"ion": "Se", "by": "interstitial"}}, "method": {"name": "a search for hops in a learned potential, for the crystal as relaxed in r²SCAN", "program": "UPET 0.3.1, and our DFT code"}, "notes": ["The remaining notes are on the crystal's structure and ground state.", "The gap in r²SCAN is typically 20 to 30% too narrow, by our tests."], "caution": "The crystal's structure or ground state is in some doubt; see the notes after the results.", "structure": {"cell": {"a": 6.727, "b": 11.829, "c": 6.696, "beta": 108.6}, "sites": [["Ga", "4a", 0, 0.085, 0], ["Ga", "4a", 0.032, 0.2514, 0.5036], ["Se", "4a", 0.1342, 0.4146, 0.3631], ["Se", "4a", 0.145, 0.2565, 0.8898], ["Se", "4a", 0.1617, 0.0782, 0.3849]], "relaxed_in": "r²SCAN", "starting_structure": "a measured one from the Crystallography Open Database"}, "ground_state": {"method": "r²SCAN", "program": "our DFT code", "energy_above_hull_meV_per_atom": 0, "magnetic_order": "none"}, "notes_on_the_results": {"notes": ["No barrier is given for interstitial Se, since the search in the learned potential failed to reach the saddle of a hop that may decide the barrier, and a second search, in PET-OMat, gave no sound path either. So DFT had no sound path to calculate. The search ran in the learned potential PET-MAD, in a supercell of 50 atoms that repeats every 10.9 Å, with the crystal's lattice held. The interstitial and its saddles were then relaxed again in a cell of 300 atoms (20.4 Å), whose energies are given. The potential has no notion of charge. The interstitial can rest in several forms. Form A is a pair of Se atoms 2.32 Å apart that share one Se1 site. Form B, which is 0.03 eV higher, is a pair of Se atoms 2.31 Å apart that share one Se1 site. Form C, which is 0.04 eV higher, is a pair of Se atoms 2.50 Å apart that share one Se1 site. Form D, which is 0.35 eV higher, is a pair of Se atoms 2.38 Å apart that share one Se2 site. Energies are counted from the interstitial's lowest form. The interstitial's lowest hops are one from form B to form C, in which the interstitial only turns in place, 2 atoms moving by 0.91 and 0.91 Å, with its saddle at 0.11 eV; one from form A to form C, in which the interstitial only turns in place, 2 atoms moving by 1.06 and 0.88 Å, at 0.24 eV; one from form A to form A, in which 3 atoms move together, by 2.08, 1.36 and 1.03 Å, at 0.31 eV; one from form A to form C, in which 3 atoms move together, by 1.56, 1.36 and 1.09 Å, at 0.32 eV; one from form A to form B, in which 3 atoms move together, by 1.85, 1.36 and 0.85 Å, at 0.32 eV. Of 29 candidate hops, 13 were followed to a saddle. As the potential relaxes them, without DFT, the hops that it followed to a saddle cross the crystal along c at 0.31 eV, which is at best an upper limit. That figure doesn't count as a value. Halfway along, and roughly relaxed by the potential in the smaller cell, 3 hops whose saddles weren't reached lie at 0.16 eV, 0.22 eV and 0.26 eV. The search broke down there, so that is no result. Their bands had their highest images at 14.59 eV, 8.67 eV and 3.50 eV when given up, which is no result either. The search was then repeated with PET-OMat as the potential. As the potential relaxes them, without DFT, the hops that it followed to a saddle cross the crystal along c at 0.21 eV. That figure doesn't count as a value. Every barrier, place, length and energy here, but the perfect crystal's, comes from structures that the learned potential relaxed and DFT didn't. Fixed settings of the search for hops, unless a run says otherwise: BFGS relaxes the defect's forms to 0.015 eV/Å or for 150 steps, whichever comes first. Each hop is first relaxed halfway along, in up to 5 of the roomiest ways past the atoms in between. Only hops that may bear on a barrier, and a few more, get a band, by one of those ways. Another way gets one only if its middle lies below that band's top, so a lower way can be missed. A band starts with 5 to 9 images between its ends, and has springs of 1 eV/Å² and the improved tangent. FIRE moves it to 0.3 eV/Å or for 25 steps, and then, with its top image climbing and looser limits for the others, to 0.04 eV/Å or for 80 steps. A band that passes a resting place is split there. A top image that hasn't settled is then moved on its own, by BFGS. A hop is given up if its ends relax to other places, if over 0.12 eV/Å is left on its top image, or if an atom jumps over 2.2 Å between images. In a larger cell BFGS relaxes each form and saddle to 0.01 eV/Å or for 110 steps, with a saddle kept from moving along its band. Any band still running 120 minutes into the search is stopped, and so is any relaxation at 180 minutes. Within one search, any second potential only recalculates the energies, with no atom moved, and its figures aren't given here.", "The remaining notes are on the crystal's structure and ground state.", "Only estimates put some other structures of this formula higher, so one may still be lower. They rest partly on a stored DFT result in VASP's r²SCAN, shifted by a fit to the scale of our DFT code's r²SCAN, and partly on a structure that a learned potential relaxed, and DFT didn't."]}, "run_times": {"this_calculation": ["The learned potential PET-MAD, relaxations and nudged elastic bands for an interstitial's hops, then single points of the smaller cell in PET-OMat (51 atoms, at least 13 paths, minima and saddles relaxed again with 301 atoms): 34 min on 16 vCPUs (AMD EPYC).", "The learned potential PET-OMat, relaxations and nudged elastic bands for an interstitial's hops, then single points of the smaller cell in PET-MAD (51 atoms, at least 17 paths, minima and saddles relaxed again with 301 atoms): 33 min on 16 vCPUs (Intel Xeon).", "Together these used 18 vCPU-hours."]}}